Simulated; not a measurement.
{"formula": "Ru2MnGe", "space_group": "Fm-3m", "property": "an error bar on a formation energy", "method": {"name": "BEEF-vdW's ensemble, starting from the crystal as relaxed in r²SCAN", "program": "VASP 6.6.1", "settings": {"compare": "elements"}, "run_in": "BEEF-vdW", "as_run": ["Energies in BEEF-vdW, by VASP. Each spread is one standard deviation over its ensemble of functionals, with the structures and densities held.", "The crystal was relaxed again in BEEF-vdW, from its ground state's magnetic order, and its volume grew by 2.6%."], "by_quantity": ["formation energy: BEEF-vdW, with its ensemble's spread"], "in_general": "The crystal, its elements and competing phases are relaxed in BEEF-vdW, which has an ensemble of variants (Wellendorff et al., 2012). All variants are GGAs with the same dispersion, so their spread misses shared errors. Of our 124 nonmagnetic compounds, 65% had a measured enthalpy within one spread. BEEF-vdW's formation enthalpies averaged 0.18 eV per atom too shallow for insulators, 0.12 for carbides, nitrides and borides, and about right for intermetallics. VASP gives the energies, their parts, forces and stresses, and ASE makes the ensemble's members from the parts. Our own scripts step the structures to their minima, take differences between phases, and work out the members' spread and shares."}, "notes": ["Energies in BEEF-vdW, by VASP. Each spread is one standard deviation over its ensemble of functionals, with the structures and densities held.", "It wasn't set against any competing phase.", "All the ensemble's functionals are GGAs, so its spread leaves out what a U or exact exchange would do to d or f electrons with moments. Our 124 test compounds had no moments."], "values": {"formation_energy_in_BEEF-vdW_in_eV_per_atom": -0.286, "spread_of_the_formation_energy_over_BEEF-vdW's_ensemble_in_eV_per_atom": 0.115}, "structure": {"cell": {"a": 5.971}, "sites": [["Ru", "8c", 0.25, 0.25, 0.25], ["Mn", "4a", 0, 0, 0], ["Ge", "4b", 0.5, 0.5, 0.5]], "relaxed_in": "r²SCAN", "starting_structure": "a calculated one from the Materials Cloud three-dimensional crystals database, as copied in the data set Massive Atomic Diversity"}, "notes_on_the_results": {"notes": ["The crystal was relaxed again in BEEF-vdW, from its ground state's magnetic order, and its volume grew by 2.6%.", "Formation energy: −0.286 eV per atom, with a spread of 0.115, from hcp Ru (space group P6_3/mmc), α-Mn (space group I-43m, taken as ferrimagnetic, unlike the real metal) and Ge (space group Fd-3m)."], "on_the_method": {"uncertainty_of_the_calculation": {"formation energy": "0.11 eV per atom"}}}, "run_times": {"this_calculation": ["VASP, BEEF-vdW single point, 2 runs (8 atoms, spin-polarised): 50 s (49 k-points, light settings) and 4.8 min (500 k-points) on 16 vCPUs (AMD EPYC).", "The learned potential PET-OMat, finite-difference Hessian to precondition DFT's relaxation, 2 runs (8 atoms): 12 to 14 s each on 4 vCPUs (AMD EPYC).", "VASP, BEEF-vdW relaxation, 2 runs (8 atoms, spin-polarised, 3 steps): 6.4 min (196 k-points) and 13 min (500 k-points) on 16 vCPUs (AMD EPYC).", "VASP, BEEF-vdW single point with its error ensemble, 3 runs: from 20 s (2 atoms, 13×13×13 k-mesh) to 4.7 min (8 atoms, 500 k-points, spin-polarised) on 16 vCPUs, summing to 5.5 min.", "VASP, BEEF-vdW single point with its error ensemble (29 atoms, 6×6×6 k-mesh, spin-polarised): 30 min on 32 vCPUs (AMD EPYC).", "Together these used 24 vCPU-hours."]}}